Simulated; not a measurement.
{"material": "amorphous Al₇₇Hf₁₇Sr₆ oxynitride with 7% N", "nominal_atomic_percent": {"Al": 30.77, "Hf": 6.79, "N": 4.2, "O": 55.84, "Sr": 2.4}, "how_its_cells_were_made": "The learned potential PET-MAD-S 1.6 cooled 6 melts of about 99 atoms (starting temperature 3200 to 3700 K) at 71 to 82 K/ps, with its pressure corrected to DFT's, to 45% of their starting temperature, and then to 300 K in a few ps. VASP, in r²SCAN+rVV10 without spin, then relaxed each glass's atoms and volume at 0 K. Springs kept the hot anions from pairing. So fast a quench leaves more disorder than a real glass has, and the composition may really crystallise or unmix.", "cell": "Number 6 of 6. One cell's values scatter about the glass's.", "atoms_in_the_cell": {"Al": 32, "Hf": 7, "N": 4, "O": 58, "Sr": 2}, "structure": {"method": "A learned potential's quench, last relaxed in r²SCAN+rVV10 by our DFT code.", "cubic_cell_side_angstrom": 10.702, "positions_angstrom": {"Al": [[7.71, 6.11, 3.21], [5.49, 4.34, 3.19], [3.87, 7.11, 7.14], [5.92, 6.74, 9.17], [4.56, 9.71, 6.3], [9.46, 2.88, 9.95], [3.42, 2.17, 2.84], [6.88, 7.12, 6.31], [7.28, 4.56, 0.67], [9.6, 3.75, 6.99], [2.89, 5.9, 4.84], [4.77, 10.03, 3.07], [1.47, 8.31, 6.79], [9.67, 6.72, 7.67], [0.73, 2.62, 1.73], [3.89, 3.93, 6.78], [1.01, 2.39, 7.51], [10.07, 0.16, 8.51], [6.91, 3.13, 5.62], [3.55, 7.58, 2.09], [6.33, 1.57, 1.99], [0.01, 5.4, 0.46], [1.23, 3.08, 4.83], [0.51, 8.28, 9.62], [7.88, 0.3, 5.94], [9.63, 8.56, 5.36], [5.23, 1.4, 7.19], [10.4, 5.56, 4.71], [2.45, 5.13, 2.4], [2.66, 10.47, 8.46], [9.75, 0.35, 0.92], [4.74, 1.76, 10.25]], "Hf": [[6.38, 3.95, 8.44], [2.39, 10.52, 0.75], [8.59, 7.49, 0.15], [3.47, 5.0, 10.12], [8.19, 9.63, 2.78], [8.69, 2.87, 3.33], [0.53, 7.67, 2.4]], "N": [[3.58, 0.47, 2.22], [10.68, 7.41, 0.43], [0.77, 0.86, 1.21], [5.36, 2.98, 6.4]], "O": [[9.83, 9.29, 9.18], [0.58, 7.42, 8.02], [10.65, 2.67, 6.03], [5.98, 0.94, 0.45], [4.15, 6.77, 8.89], [1.86, 9.39, 9.7], [7.95, 1.81, 4.97], [4.06, 5.55, 6.17], [4.17, 3.27, 0.14], [6.57, 5.97, 7.66], [0.73, 5.57, 2.11], [8.19, 7.62, 2.32], [1.52, 5.07, 10.14], [3.43, 0.65, 9.84], [3.8, 0.45, 7.22], [3.49, 6.05, 1.19], [6.06, 5.25, 10.14], [0.38, 9.36, 5.96], [3.84, 4.85, 3.63], [4.94, 8.5, 2.27], [4.31, 4.18, 8.45], [1.05, 0.73, 8.09], [2.4, 7.15, 5.97], [3.01, 8.96, 7.42], [9.98, 5.38, 6.48], [10.37, 3.51, 0.62], [6.44, 5.38, 2.12], [8.4, 9.72, 4.86], [2.29, 3.22, 6.74], [8.79, 0.47, 7.39], [5.35, 8.1, 6.66], [1.36, 4.85, 4.67], [9.12, 4.93, 3.68], [8.82, 0.97, 2.34], [2.3, 3.37, 2.03], [7.47, 3.01, 1.72], [4.04, 9.8, 4.66], [6.19, 0.05, 6.51], [6.42, 0.07, 3.01], [5.8, 1.87, 8.78], [2.47, 6.88, 3.36], [8.62, 7.74, 6.65], [6.92, 4.01, 4.17], [9.06, 6.34, 9.2], [2.49, 2.02, 4.33], [10.37, 7.25, 4.39], [10.4, 3.19, 8.47], [8.76, 5.55, 0.87], [7.85, 3.55, 9.85], [0.03, 2.74, 3.4], [2.17, 8.73, 1.76], [8.6, 9.65, 0.76], [5.12, 2.66, 2.78], [7.89, 3.59, 7.02], [7.02, 6.74, 4.67], [10.27, 9.38, 2.94], [9.43, 1.11, 9.98], [6.85, 8.03, 9.84]], "Sr": [[1.66, 10.49, 4.07], [7.21, 10.41, 9.46]]}}, "density": {"method": "The volume that VASP's r²SCAN+rVV10 gave after the learned potential's quench.", "known_error": "It was 4% from the measured density (root mean square) in 45 oxide glasses and dense films.", "g_per_cm3": 4.43}, "thermal_conductivity": {"method": "Calculated by the harmonic theory of Allen and Feldman, in r²SCAN+rVV10 without spin, by our plane-wave PAW DFT code. That relaxed the cell's atoms again at its volume, to 0.003 eV/Å, and found its force constants by perturbation theory, at 500 eV and Γ. They were interpolated to 4×4×4 wavevectors, with the long-ranged forces of the Born charges. A mode's diffusivity sums its couplings to the others by the heat flux, and we gave that sum's delta function a Gaussian's standard deviation of 1.4 meV, which is four spacings of the lower half of the modes. The modes have Bose–Einstein statistics, and the structure is frozen at every temperature. Anharmonicity, the long free paths of sound waves, any electrons' heat and a film's interfaces are left out.", "known_error": "It usually reads low, and it failed its check on films. For about 55 bulk oxide glasses at room temperature, it gave a median 0.8 of the measured value, and 0.65 to 1.1 for eight in ten. About a quarter of those were measured as diffusivities, which we multiplied by our own heat capacities. For 19 oxide and nitride films the median was 0.8 too, but that range was 0.5 to 1.6, and it predicted the changes between one laboratory's films no better than assuming none. In–Zn and In–Ga–Zn oxides read 0.45 to 0.75, and no oxide of Hf or Zr could be checked. Other temperatures are nearly unchecked, and the cold values can be much lower still, as Si₃N₄'s was at 100 K.", "at_300_k_w_per_m_k": 1.02, "along_x_y_and_z_at_300_k_w_per_m_k": [1.01, 1.04, 0.999], "by_temperature_w_per_m_k": {"100 K": 0.414, "150 K": 0.631, "200 K": 0.799, "250 K": 0.923, "300 K": 1.02, "400 K": 1.13, "500 K": 1.2, "600 K": 1.25}}, "dielectric_response": {"method": "Perturbation theory in r²SCAN+rVV10 by our DFT code, on a shifted 2×2×2 mesh, with the ions' part from the harmonic modes at Γ. One soft mode can dominate that part in a cell.", "known_error": "These weren't themselves checked against measurements. In 356 oxide cells both constants were a median 2% above those of a method in VASP, whose static constant erred by about 25% against measured oxides. That one was 1.6 to 1.8 times too high for five of nine films with much La or Zr, and only 0.4 to 0.6 of the four highest measured constants, those of Nb₂O₅, SrTa₂O₆, LaLuO₃ and a bismuth borate.", "electronic_dielectric_constant": 3.14, "static_dielectric_constant": 9.72, "mean_born_charges_e": {"Al": 2.75, "Hf": 4.35, "N": -2.31, "O": -1.97, "Sr": 2.46}}, "run_times": ["r²SCAN+rVV10 relaxation, perturbation theory with a field and Allen–Feldman sums in our DFT code (103 atoms): 440 s on 16 vCPUs (AMD EPYC)."]}